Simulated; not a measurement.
{"formula": "La5Si3", "space_group": "P6_3/mcm", "property": "magnetic ordering temperature, exchange couplings and magnons", "method": {"name": "r²SCAN linear response, with a classical Monte Carlo", "program": "The DFT code and UppASD 6.0.2"}, "notes": ["The spins are turned slightly, with all the electrons free to relax, and the energy is mapped on E = −Σ J e·e over pairs of unit vectors, so a positive J favours parallel spins.", "The response is on a k-mesh of 288 points, with 172 empty bands and a smearing of 0.1 eV.", "The Curie–Weiss temperature is much rougher than an ordering temperature, and can have the wrong sign where couplings compete.", "A coupling's neighbours are the number of such pairs that an atom of its first site has, on average.", "An element's sites are numbered as they come in the structure.", "The remaining notes are on the crystal's structure and ground state.", "A real form can lie above another if it is made at high pressure or temperature. DFT can also misrank two forms, as r²SCAN puts rutile above anatase, and hcp Co above bcc.", "r²SCAN can give a metal moments that are too large, or that the real one lacks, and can choose the wrong order."], "caution": "Some of these results are doubtful; see the notes after them.", "structure": {"cell": {"a": 9.05, "c": 6.808}, "sites": [["La", "4d", "1/3", "2/3", 0], ["La", "6g", 0.2611, 0, 0.25], ["Si", "6g", 0.6147, 0, 0.25]], "relaxed_in": "r²SCAN", "starting_structure": "a calculated one from the Materials Project"}, "values": {"curie_temperature_K": 155, "mean_field_temperature_K": 272, "curie_weiss_temperature_K": 256, "model_keeps_the_order": true, "magnon_bandwidth_meV": 688, "mean_spins_with_what_they_induce_μB": {"La1": 0.31, "La2": 0.6}, "chief_couplings": [{"pair": "La1–La1", "distance_Å": 3.4, "neighbours": 2, "J_meV": 10.2}, {"pair": "La1–La1", "distance_Å": 5.22, "neighbours": 3, "J_meV": 5.4}, {"pair": "La1–La2", "distance_Å": 3.79, "neighbours": 6, "J_meV": 8.9}, {"pair": "La1–La2", "distance_Å": 6.13, "neighbours": 6, "J_meV": -1.3}, {"pair": "La2–La2", "distance_Å": 4.09, "neighbours": 2, "J_meV": 14.8}, {"pair": "La2–La2", "distance_Å": 4.14, "neighbours": 4, "J_meV": 6.2}, {"pair": "La2–La2", "distance_Å": 5.82, "neighbours": 2, "J_meV": 4.0}]}, "ground_state": {"method": "r²SCAN", "program": "dft", "energy_above_hull_meV_per_atom": 31, "magnetic_order": "ferromagnetic", "kind_of_order_is_decided_in_this_method": false}, "notes_on_the_results": {"notes": ["No d or f shell in it has a moment of over 0.25 μB, so the model takes the atoms with the largest moments for its spins. Such moments needn't act as rigid spins, so its temperatures may be far off.", "In this calculation it is a metal.", "All of one atom's couplings add up to: La1 +68.9, La2 +71.4 meV. The model fades them out between 7 and 14 Å, and each sum is of the faded ones, though the chief couplings are given whole.", "In the model this order is stable against every small turn, so no spiral, canting or other order lies lower.", "Moments this small change their size as they turn, which the model leaves out, so the temperatures may be wrong by a factor of two or more. Couplings that oppose this order cancel 33% of those that favour it. The Monte Carlo's figure is sensitive to errors in that share.", "The magnons are from linear spin-wave theory without anisotropy, and the stiffness D of ħω = Dq² is 176 meV Å², the geometric mean of three principal values that run from 150 to 230. That is an exchange stiffness A of 0.71 pJ/m. But the long waves depend too much on distant couplings for that to be given as a value. The higher magnons would be broadened by the electrons' spin flips.", "The remaining notes are on the crystal's structure and ground state.", "The crystal lies 31 meV per atom above another structure of this formula, a measured one (COD 1531377) in space group I4/mcm.", "The magnetic order is undecided, since the lowest states are too close to rank with confidence."]}, "run_times": {"this_property": ["r²SCAN single point (16 atoms, 36 k-points, spin-polarised, light settings): 30 s on 4 vCPUs (AMD EPYC).", "r²SCAN single point with exchange couplings (16 atoms, 288 k-points, spin-polarised): 73 min on 16 vCPUs (AMD EPYC).", "UppASD, classical Heisenberg Monte Carlo temperature scan with the model's ground state and spin waves (10 spins and 1,156 couplings per cell, supercells of some thousands of spins): 38 s on 16 vCPUs (AMD EPYC).", "Together these used 20 vCPU-hours."]}}